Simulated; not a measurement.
{"formula": "Yb2Pb", "space_group": "P6_3/mmc", "property": "surface energy and work function", "of": {"face": "(0 0 0 1)", "terminations": ["YbPb, with Yb at 1.74 Å beneath it as cut", "Yb, with YbPb at 1.74 Å beneath it as cut"]}, "method": {"name": "r²SCAN on a slab", "program": "dft", "known_error": "In our r²SCAN tests, work functions were 0.2 eV too low on average and up to 0.7 (37 faces of 16 crystals), and five elements' mean surface energies within 21% of measurement; compounds' are untested."}, "notes": ["The surface stress is rough: in our test on one face of a metal, it went from 0.8 to 1.9 N/m with the mesh and the thickness.", "The cut breaks 19.9 Yb–Pb (3.47 to 3.56 Å) and 15.9 Yb–Yb (3.47 to 3.56 Å) bonds per nm², for the two new faces together.", "The slab's two sides differ, so its energy and stress are their means, and any pair of numbers is in the order of the terminations.", "The slab is bare and stoichiometric. A learned potential (PET-OMat) chose its cut and starting positions, from which r²SCAN relaxed it, with its middle held. A reconstruction may have been missed, and no other thickness was tried.", "The values leave out spin–orbit coupling.", "The remaining notes are on the crystal's structure and ground state.", "r²SCAN binds trivalent Yb too weakly, by about 0.6 eV for each Yb atom beyond its usual error, and divalent YbCl₂ by 0.4, in our tests against measurement. It also puts Yb's filled 4f levels too high, which narrows the gap of a compound of divalent Yb or closes it."], "caution": "Some of these results are doubtful; see the notes after them.", "structure": {"cell": {"a": 5.387, "c": 6.945}, "sites": [["Yb", "2a", 0, 0, 0], ["Yb", "2c", "1/3", "2/3", 0.25], ["Pb", "2d", "1/3", "2/3", 0.75]], "relaxed_in": "r²SCAN", "starting_structure": "a calculated one from the Materials Project", "slab": {"atoms": 12, "thickness_A": 13.9, "surface_cell": {"a": 5.39, "b": 5.39, "gamma": 120.0}}}, "values": {"mean_surface_energy_J_per_m2": 0.85, "work_function_eV": [3.37, 2.29], "mean_tensile_surface_stress_averaged_over_directions_N_per_m": 0.6, "outer_atoms_move_out_from_slab_middle_A": [{"Yb": 0.17, "Pb": -0.22}, {"Yb": 0.06}]}, "ground_state": {"method": "r²SCAN", "program": "dft", "energy_above_hull_meV_per_atom": 0, "magnetic_order": "none"}, "notes_on_the_results": {"notes": ["Another cut of this face, which the learned potential puts about as low or lower, wasn't calculated to the end or failed a check.", "The remaining notes are on the crystal's structure and ground state.", "The crystal's relaxation began in space group Pnma with 12 atoms in the primitive cell, and ended within 0.03 Å of the higher symmetry of space group P6_3/mmc.", "Spin–orbit coupling takes the ground state's density of states at the Fermi level from 0.58 to 7.12 per eV per atom. So large a change may come from a sharp peak, and is then unreliable."]}, "run_times": {"this_property": ["The learned potential PET-OMat, first guess at the structure, which DFT may not use (6 atoms): 9 s on 4 vCPUs (AMD EPYC).", "The learned potential PET-OMat, screening and relaxations of candidate slabs, 3 runs (at most 112 atoms): from 26 s (1 face) to 3.1 min (13 faces) on 16 vCPUs (AMD EPYC), summing to 4.1 min.", "r²SCAN relaxation in a fixed cell, 5 runs (cell with vacuum, 5 steps): from 19 s (12 atoms, 49 k-points) to 4.3 min (36 atoms, 24 k-points) on 16 vCPUs, summing to 7.4 min.", "r²SCAN single point, 6 runs: from 21 s (12 atoms, 660 k-points) to 62 s (36 atoms, 48 k-points, cell with vacuum) on 16 vCPUs, summing to 3.7 min.", "r²SCAN single point, 4 runs: from 23 s (6 atoms, 1,210 k-points) to 89 s (6 atoms, 1,232 k-points) on 4 vCPUs (Intel Xeon), summing to 4.0 min.", "Together these used 4.3 vCPU-hours.", "These runs were for 5 cuts of its faces together."]}}